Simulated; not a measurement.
{"material": "amorphous SiO₂/largely crystalline HfO₂ with an oxide layer of 75% Y and 25% Gd", "family": "dipole layers between amorphous silica and largely crystalline hafnia", "design": {"dopant": "Y", "codopant": "Gd", "share": 25}, "added_cations_1e14_per_cm2": {"Gd": 1.81, "Y": 5.44}, "method": "Learned potentials made this structure. NEP89 quenched the two films, and PET-MAD relaxed them, and then, with every mass set to 25 u, melted the middle of the stack at 5000 K, held it at 3200 K for 4.5 ps, cooled it to 1400 K in 9 ps and then to 100 K, and relaxed it. r²SCAN in VASP at 420 eV (PAW, Γ point, dipole correction) then relaxed it for up to 12 steps, towards 0.12 eV/Å. Atoms tagged 0 stayed where the potentials put them, and those tagged 2 moved as one body. A threshold shift is the vacuum step of a blank, which is the same stack with a layer of HfO₂, less this stack's. The learned potential is poor for open 4f shells, so it melted Y in place of Gd, and only the DFT relaxation tells the two apart. There Gd is trivalent, with its 4f electrons held in the core, so their levels are left out of the gap. Our DFT code has no PAW file of Eu, Gd or Yb with 4f in the core, so VASP calculated these cells. The undoped ones are our DFT code's.", "check_against_measurements": "This method missed its check: for six elements, differences between mean shifts were 0.32 V off, where 0.25 was allowed and predicting no change gives 0.44. That supports a large change's direction, and not its size. The other quantities are unchecked. Measured with Gd alone, in other stacks: about −0.35 V from a cap of unknown dose, though +0.11 V without the gate's silicon overlayer (Caraveo-Frescas et al., Applied Physics Letters, 2012). Measured with Y alone, in other stacks: −0.14 V for 0.1 nm of its oxide, and −0.22 V for 0.7 nm (Zheng et al., IEEE Transactions on Electron Devices, 2022).", "limits": "There is no silicon channel, gate metal or fixed charge, and the layer was put at the interface by hand. The potentials have no explicit long-range electrostatics. PET-MAD's energies favour large dipoles more than r²SCAN's do, so it probably exaggerates differences between layers. The slab's free faces can set its gap. The melt's height is fixed by an assumed volume for each oxide, which the added thickness mostly repeats.", "note": "This is one small glass. Its step scatters from glass to glass by 0.6 to 1.2 V, depending on the layer, so only the mean of many is a prediction. A state's shares are of its weight inside VASP's PAW spheres, and another division would give other shares.", "zero_of_the_shifts": "The blank only adds HfO₂ to HfO₂, which should shift nothing, yet its vacuum step lies 0.26 ± 0.05 V from that of the stack with no layer, for an unknown cause. So the zero of these shifts is unsure by about that much, and those from the blank were mostly more negative than the measured ones.", "threshold_shift_of_all_cells_V": {"mean": -0.417, "standard_error": 0.066, "cells": 128, "mean_from_the_stack_with_no_layer": -0.152}, "r2SCAN": {"vacuum_step_hafnia_less_silica_eV": -0.256, "slab_gap_eV": 4.37, "highest_filled_state_shares": {"Si": 0.0, "O": 0.95, "Hf": 0.05, "Gd": 0.0, "Y": 0.0}, "lowest_empty_state_shares": {"Si": 0.03, "O": 0.24, "Hf": 0.56, "Gd": 0.01, "Y": 0.16}, "threshold_shift_V": -0.595, "largest_force_left_eV_per_angstrom": 0.074, "dopants": {"Gd": {"effective_coordination_number": 5.69, "oxygen_bond_angstrom": 2.283, "share_of_its_oxygens_on_Si": 0.64, "share_of_its_oxygens_on_Hf": 0.5}, "Y": {"effective_coordination_number": 5.47, "oxygen_bond_angstrom": 2.307, "share_of_its_oxygens_on_Si": 0.26, "share_of_its_oxygens_on_Hf": 0.81}}, "Si_O_Si_bridges": 43, "oxygens_on_one_Si": 10, "O_O_bonds": 0}, "structure_from_the_learned_potentials": {"cell_angstrom": [10.5, 10.5, 29.0], "elements": "Si O Si O O O O O O Si O O O O Si Si O Si O Si O O O O Si O Si Si O O Si O O Si Si Si O O O Si O Si O O O Si Si Si Si O O O O O O O O O O O Si Si O O Si O O Si O O O O O O O Hf Hf O O Hf O O O Hf O O Hf O Hf O O Hf O Hf O O Hf Hf O O Hf O O Hf O O O O Hf Hf Hf O O O O O Hf O Hf O O O O O O O O Hf Hf O O O Hf Hf Hf O O O O O O Hf Hf O Gd Y O O Y O O O Y O O Y Y O O O Gd O O Y", "tags": "00010100001101010001111001111001111101100101001000011001000111011110001111212111112121212121211111221211212122221112212222211211122122121222122211111111111111111111", "positions_angstrom": [[9.522, 5.212, 6.365], [1.116, 10.161, 7.575], [8.882, 2.516, 6.358], [4.562, 10.485, 11.312], [2.77, 6.05, 5.532], [8.333, 2.597, 12.651], [8.828, 3.955, 5.581], [6.67, 3.954, 8.931], [2.35, 8.626, 5.65], [1.227, 9.735, 5.986], [0.579, 8.143, 12.966], [9.286, 5.789, 12.319], [7.623, 1.512, 6.091], [4.656, 8.133, 10.168], [9.323, 7.994, 6.304], [3.327, 4.358, 9.113], [2.025, 3.406, 5.27], [4.542, 7.228, 8.815], [2.175, 1.933, 7.321], [2.992, 0.181, 10.884], [8.397, 1.031, 10.602], [0.804, 1.715, 9.582], [2.152, 9.506, 11.536], [5.944, 7.46, 7.997], [6.15, 8.318, 6.617], [2.586, 1.677, 11.493], [8.409, 5.738, 11.017], [9.984, 7.869, 9.454], [2.922, 0.268, 9.285], [8.635, 5.38, 7.732], [1.447, 2.0, 5.863], [6.879, 9.494, 10.27], [6.183, 2.297, 10.941], [5.551, 9.185, 11.099], [9.849, 2.699, 13.14], [1.414, 2.671, 10.776], [1.71, 0.561, 5.143], [4.283, 3.103, 9.412], [5.731, 8.358, 12.485], [3.375, 7.465, 6.101], [9.518, 6.581, 5.522], [7.429, 1.594, 11.776], [7.717, 8.217, 6.197], [4.158, 5.754, 9.523], [3.365, 7.484, 7.726], [2.111, 4.739, 6.246], [5.322, 8.551, 14.156], [8.258, 4.146, 8.708], [6.875, 0.624, 7.257], [3.033, 4.495, 7.542], [9.944, 7.774, 7.811], [6.74, 0.627, 12.842], [0.285, 3.026, 11.833], [5.924, 9.937, 6.709], [8.842, 2.826, 7.956], [9.605, 9.396, 9.879], [4.935, 7.755, 5.645], [0.576, 4.932, 6.744], [10.242, 9.147, 5.616], [0.894, 7.586, 10.23], [8.244, 10.203, 9.705], [5.825, 2.676, 9.384], [5.98, 1.523, 8.249], [8.796, 6.968, 10.011], [1.582, 7.943, 11.709], [8.865, 4.381, 10.162], [6.822, 5.788, 11.217], [1.67, 0.915, 8.473], [10.326, 1.927, 5.986], [8.086, 10.448, 8.102], [2.066, 4.012, 10.092], [2.72, 6.873, 12.101], [0.818, 3.288, 16.699], [7.179, 5.533, 17.762], [1.39, 4.761, 23.853], [5.751, 10.169, 19.092], [8.395, 6.206, 22.323], [7.856, 0.363, 19.71], [3.858, 9.169, 19.084], [10.379, 4.826, 19.784], [0.127, 5.546, 17.932], [9.13, 3.439, 18.976], [6.638, 2.371, 21.847], [8.915, 1.534, 18.493], [1.383, 2.318, 23.79], [6.929, 8.424, 18.984], [3.139, 3.614, 23.429], [1.405, 6.15, 20.308], [6.64, 3.62, 23.433], [3.023, 1.214, 17.967], [4.893, 10.012, 23.849], [1.806, 10.236, 18.461], [10.137, 7.613, 21.832], [3.07, 7.398, 19.716], [1.496, 3.657, 19.397], [9.389, 7.936, 17.753], [8.412, 7.873, 16.0], [1.444, 2.927, 14.895], [6.643, 10.34, 22.036], [8.396, 10.018, 23.847], [3.271, 5.496, 14.444], [3.143, 5.084, 22.037], [1.684, 6.096, 15.759], [6.772, 6.492, 19.36], [10.139, 10.34, 22.026], [8.238, 2.025, 16.742], [3.138, 2.363, 21.842], [10.346, 7.772, 15.386], [4.893, 0.955, 22.327], [10.143, 8.867, 23.415], [1.391, 0.952, 22.315], [10.132, 2.367, 21.836], [1.556, 9.353, 16.594], [5.768, 2.206, 14.964], [4.819, 1.121, 20.158], [8.391, 2.325, 23.799], [4.893, 6.203, 22.326], [5.862, 0.444, 17.336], [3.144, 8.866, 23.42], [6.653, 7.619, 21.841], [3.146, 7.612, 21.837], [3.145, 10.336, 22.029], [4.887, 4.764, 23.857], [3.851, 3.641, 18.354], [2.96, 1.651, 14.806], [1.392, 7.57, 23.785], [1.197, 8.412, 19.156], [0.911, 7.451, 17.127], [3.097, 2.321, 19.718], [8.402, 7.575, 23.798], [6.642, 5.091, 22.044], [8.612, 6.213, 20.188], [8.391, 0.959, 22.321], [1.392, 6.198, 22.319], [2.178, 4.594, 17.572], [4.886, 2.321, 23.803], [1.726, 4.495, 13.682], [4.898, 7.571, 23.796], [8.392, 4.769, 23.854], [10.142, 5.085, 22.033], [4.851, 6.388, 20.103], [6.648, 8.868, 23.425], [10.138, 3.615, 23.425], [1.394, 10.012, 23.84], [10.448, 6.002, 13.997], [4.612, 1.646, 13.317], [8.899, 9.813, 15.335], [1.674, 0.903, 20.181], [4.402, 2.224, 16.607], [8.601, 6.002, 15.379], [10.293, 0.131, 18.445], [0.174, 1.45, 13.872], [9.382, 8.82, 19.687], [4.422, 4.506, 13.157], [9.895, 3.737, 14.388], [7.016, 0.465, 15.305], [8.796, 4.299, 16.731], [2.732, 6.534, 17.96], [6.617, 8.494, 15.15], [3.289, 4.066, 15.861], [4.885, 6.15, 11.882], [4.774, 10.046, 14.309], [4.44, 7.196, 14.305], [0.432, 9.735, 14.613]]}, "structure_after_r2SCAN": {"cell_angstrom": [10.5, 10.5, 29.0], "elements": "Si O Si O O O O O O Si O O O O Si Si O Si O Si O O O O Si O Si Si O O Si O O Si Si Si O O O Si O Si O O O Si Si Si Si O O O O O O O O O O O Si Si O O Si O O Si O O O O O O O Hf Hf O O Hf O O O Hf O O Hf O Hf O O Hf O Hf O O Hf Hf O O Hf O O Hf O O O O Hf Hf Hf O O O O O Hf O Hf O O O O O O O O Hf Hf O O O Hf Hf Hf O O O O O O Hf Hf O Gd Y O O Y O O O Y O O Y Y O O O Gd O O Y", "tags": "00010100001101010001111001111001111101100101001000011001000111011110001111212111112121212121211111221211212122221112212222211211122122121222122211111111111111111111", "positions_angstrom": [[9.522, 5.212, 6.365], [1.116, 10.161, 7.575], [8.882, 2.516, 6.358], [4.592, 10.521, 11.27], [2.77, 6.05, 5.532], [8.326, 2.659, 12.616], [8.828, 3.955, 5.581], [6.67, 3.954, 8.931], [2.35, 8.626, 5.65], [1.227, 9.735, 5.986], [0.516, 8.235, 12.885], [9.244, 5.784, 12.297], [7.623, 1.512, 6.091], [4.658, 8.159, 10.148], [9.323, 7.994, 6.304], [3.325, 4.366, 9.113], [2.025, 3.406, 5.27], [4.542, 7.228, 8.815], [2.175, 1.933, 7.321], [3.021, 0.206, 10.861], [8.399, 1.059, 10.584], [0.799, 1.716, 9.572], [2.199, 9.518, 11.502], [5.944, 7.46, 7.997], [6.15, 8.318, 6.617], [2.589, 1.696, 11.463], [8.401, 5.748, 10.983], [10.002, 7.888, 9.449], [2.94, 0.285, 9.261], [8.635, 5.38, 7.732], [1.447, 2.0, 5.863], [6.898, 9.503, 10.249], [6.179, 2.307, 10.931], [5.566, 9.21, 11.074], [9.839, 2.76, 13.121], [1.405, 2.684, 10.762], [1.71, 0.561, 5.143], [4.278, 3.11, 9.397], [5.765, 8.4, 12.461], [3.375, 7.465, 6.101], [9.518, 6.581, 5.522], [7.437, 1.623, 11.766], [7.717, 8.217, 6.197], [4.15, 5.762, 9.516], [3.365, 7.484, 7.726], [2.111, 4.739, 6.246], [5.331, 8.594, 14.126], [8.258, 4.146, 8.708], [6.875, 0.624, 7.257], [3.033, 4.495, 7.542], [9.944, 7.774, 7.811], [6.773, 0.643, 12.83], [0.278, 3.053, 11.808], [5.924, 9.937, 6.709], [8.842, 2.826, 7.956], [9.626, 9.416, 9.876], [4.935, 7.755, 5.645], [0.576, 4.932, 6.744], [10.242, 9.147, 5.616], [0.925, 7.608, 10.196], [8.262, 10.219, 9.705], [5.818, 2.681, 9.38], [5.98, 1.523, 8.249], [8.815, 6.987, 9.999], [1.575, 7.985, 11.688], [8.883, 4.388, 10.148], [6.814, 5.791, 11.13], [1.67, 0.915, 8.473], [10.326, 1.927, 5.986], [8.086, 10.448, 8.102], [2.056, 4.025, 10.074], [2.667, 6.89, 12.145], [0.805, 3.397, 16.642], [7.219, 5.696, 17.661], [1.369, 4.91, 23.729], [5.735, 10.267, 19.022], [8.374, 6.355, 22.199], [7.857, 0.475, 19.624], [3.839, 9.294, 18.985], [10.369, 4.957, 19.695], [0.143, 5.657, 17.844], [9.159, 3.554, 18.873], [6.617, 2.519, 21.723], [8.924, 1.644, 18.428], [1.362, 2.466, 23.666], [6.897, 8.537, 18.865], [3.118, 3.762, 23.305], [1.386, 6.278, 20.198], [6.619, 3.769, 23.309], [2.973, 1.343, 17.863], [4.872, 10.16, 23.726], [1.804, 10.35, 18.38], [10.116, 7.762, 21.708], [3.063, 7.524, 19.618], [1.499, 3.792, 19.327], [9.406, 8.028, 17.694], [8.417, 7.924, 15.967], [1.451, 2.986, 14.861], [6.622, 10.489, 21.912], [8.375, 10.167, 23.723], [3.258, 5.538, 14.41], [3.122, 5.233, 21.914], [1.741, 6.215, 15.686], [6.759, 6.615, 19.263], [10.118, 10.488, 21.902], [8.257, 2.095, 16.671], [3.117, 2.512, 21.718], [10.351, 7.844, 15.351], [4.872, 1.104, 22.203], [10.122, 9.016, 23.292], [1.37, 1.1, 22.191], [10.11, 2.516, 21.712], [1.537, 9.454, 16.532], [5.783, 2.266, 14.906], [4.798, 1.236, 20.05], [8.37, 2.474, 23.675], [4.872, 6.351, 22.202], [5.852, 0.539, 17.279], [3.123, 9.014, 23.296], [6.632, 7.767, 21.717], [3.125, 7.76, 21.713], [3.124, 10.485, 21.905], [4.866, 4.912, 23.734], [3.857, 3.742, 18.28], [2.966, 1.726, 14.744], [1.371, 7.719, 23.661], [1.205, 8.526, 19.059], [0.914, 7.546, 17.075], [3.073, 2.437, 19.62], [8.381, 7.723, 23.674], [6.621, 5.24, 21.92], [8.594, 6.339, 20.081], [8.37, 1.108, 22.197], [1.371, 6.346, 22.195], [2.177, 4.691, 17.514], [4.865, 2.469, 23.679], [1.735, 4.531, 13.64], [4.877, 7.72, 23.672], [8.371, 4.917, 23.73], [10.12, 5.234, 21.909], [4.835, 6.53, 19.999], [6.627, 9.017, 23.302], [10.117, 3.763, 23.301], [1.373, 10.16, 23.716], [10.479, 6.092, 13.934], [4.612, 1.703, 13.286], [8.89, 9.86, 15.31], [1.662, 1.021, 20.079], [4.414, 2.304, 16.558], [8.624, 6.08, 15.301], [10.294, 0.25, 18.364], [0.157, 1.506, 13.849], [9.391, 8.94, 19.615], [4.411, 4.496, 13.148], [9.906, 3.799, 14.359], [7.024, 0.522, 15.281], [8.828, 4.383, 16.648], [2.724, 6.624, 17.892], [6.624, 8.553, 15.118], [3.251, 4.115, 15.811], [4.903, 6.176, 11.91], [4.739, 10.071, 14.261], [4.498, 7.194, 14.242], [0.411, 9.803, 14.577]]}, "run_times": ["melt and quench of 2 cells with the learned potential PET-MAD, 64 runs (164 atoms): 2,762 to 4,802 s each on 4 vCPUs (AMD EPYC, Intel Xeon).", "r²SCAN relaxation in VASP, 128 runs (164 atoms): 996 to 7,577 s each on 16 vCPUs (AMD EPYC, Intel Xeon).", "HSE06 single point in VASP, 4 runs (164 atoms): 1,537 to 2,194 s each on 16 vCPUs (AMD EPYC, Intel Xeon)."]}